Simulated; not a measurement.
{"formula": "MnTi2S6", "space_group": "P-3m1", "property": "Bader charges", "method": {"name": "r²SCAN+rVV10, with Bader's analysis of the density", "program": "our DFT code", "known_error": "In our tests on over 100 crystals, our DFT code's and VASP's mean charges of an element differed by 0.01 e in the median, and by about 0.3 e at most, in perchlorates, where our DFT code's match a calculation with all the electrons."}, "notes": ["Sites are numbered by element in the order of the structure's list, and are given only where an element's atoms differ by 0.05 e or more.", "A Bader charge is not an oxidation state: in a salt it's usually smaller, and in an alloy it also counts how the atoms share the space.", "Our own script averages the atoms' charges, and gives any maximum of the density on a bond between two like atoms of a non-metal or metalloid to those atoms.", "The remaining notes are on the crystal's structure and ground state.", "r²SCAN+rVV10 can choose the wrong magnetic order, or give one to a crystal that really has none."], "caution": "The crystal's structure or ground state is in some doubt; see the notes after the results.", "values": {"mean_charges_e": {"Mn": 1.35, "Ti": 1.85, "S": -0.84}, "charges_of_unlike_sites_e": {"S1": -0.67, "S2": -0.93, "S3": -0.93}, "mean_basin_volumes_Å3": {"Mn": 9.0, "Ti": 8.6, "S": 24.0}}, "structure": {"cell": {"a": 3.395, "c": 17.052}, "sites": [["Mn", "1a", 0, 0, 0], ["Ti", "2c", 0, 0, 0.3312], ["S", "2d", "1/3", "2/3", 0.0756], ["S", "2d", "1/3", "2/3", 0.414], ["S", "2d", "1/3", "2/3", 0.7516]], "relaxed_in": "r²SCAN+rVV10", "starting_structure": "a calculated one, made by putting other elements into a structure from the Materials Project or the Crystallography Open Database and relaxing it with the learned potential PET-OMat"}, "ground_state": {"method": "r²SCAN+rVV10", "program": "our DFT code", "energy_above_hull_meV_per_atom": 1, "magnetic_order": "ferromagnetic", "kind_of_order_is_decided_in_this_method": false}, "notes_on_the_results": {"notes": ["The remaining notes are on the crystal's structure and ground state.", "The magnetic order is undecided, since the lowest states are too close to rank with confidence.", "Calculated moments can open a gap as narrow as this crystal's in one that is really a metal, as r²SCAN's do in TaSe₂, though a real gap may also be wider."]}, "run_times": {"this_property": ["Our DFT code, r²SCAN+rVV10 single point with Bader charges (9 atoms, 288 k-points, spin-polarised): 41 s on 4 vCPUs (AMD EPYC)."]}}